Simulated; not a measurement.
{"formula": "MgNiGa4O8", "space_group": "R3m", "property": "band gap", "method": {"name": "HSE06, without phonons or spin–orbit coupling", "program": "dft", "known_error": "In our tests on 44 magnetic insulators of 3d metals, HSE06 missed the measured gap, mostly an edge of absorption, by 0.7 eV on average, and was usually too wide."}, "notes": ["Whether the gap is direct is judged in the zone of the magnetic cell, which is twice as large as the crystal's primitive cell and folds its bands.", "Excitations within a partly filled d shell can absorb light far below this gap.", "The remaining notes are on the crystal's structure and ground state.", "r²SCAN+U can choose the wrong magnetic order, or give one to a crystal that really has none."], "structure": {"cell": {"a": 5.879, "c": 14.365}, "sites": [["Mg", "3a", 0, 0, 0], ["Ni", "3a", 0, 0, 0.3761], ["Ga", "3a", 0, 0, 0.7567], ["Ga", "9b", 0.1628, 0.8372, 0.2121], ["O", "3a", 0, 0, 0.136], ["O", "3a", 0, 0, 0.6229], ["O", "9b", 0.1585, 0.8415, 0.4672], ["O", "9b", 0.1788, 0.8212, 0.9533]], "relaxed_in": "r²SCAN+U (U = 2.4 eV on Ni)", "starting_structure": "a calculated one from the Alexandria database"}, "values": {"band_gap_eV": 3.28, "gap_type": "direct", "least_direct_gap_eV": 3.28, "sizes_of_the_largest_moments_within_atomic_spheres_μB": {"Ni": 1.7}}, "ground_state": {"method": "r²SCAN+U", "program": "dft", "energy_above_hull_meV_per_atom": 30, "band_gap_eV": 2.23, "magnetic_order": "antiferromagnetic"}, "run_times": {"this_property": ["HSE06 single point with band energies (28 atoms, 36 k-points, bands at 3 k-points, spin-polarised): 2.4 min on 16 vCPUs (AMD EPYC)."]}}